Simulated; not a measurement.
{"formula": "BaBi2O6", "space_group": "P-31m", "property": "band gap", "method": {"name": "HSE06, without phonons or spin–orbit coupling, but for the values that name the coupling", "program": "dft", "known_error": "In our tests on 150 semiconductors to which it gave 1 to 4 eV, HSE06 missed the measured gap by 0.3 eV on average, and was up to about 1 eV too narrow in ionic ones."}, "notes": ["HSE06's band edges were sought on its k-mesh, at points where the ground state's bands lie at or near their edges, and where its own levels pointed to a narrower gap. So a place that symmetry doesn't fix is usually taken from those bands, and is only rough.", "The change that spin–orbit coupling makes to the gap is from HSE06 made self-consistent with it.", "Coordinates of k are in the reciprocal axes of the conventional cell."], "caution": "The crystal's structure or ground state is in some doubt; see the notes after the results.", "values": {"band_gap_eV": 2.82, "gap_type": "indirect", "valence_top_at": "near k = (0.15, 0.15, 0.14)", "conduction_bottom_at": "Γ", "least_direct_gap_eV": 2.86, "least_direct_gap_at": "Γ", "band_gap_with_spin_orbit_eV": 2.85, "gap_type_with_spin_orbit": "indirect, but nearly direct", "least_direct_gap_with_spin_orbit_eV": 2.87}, "measured": ["Measured: band gap 1.93 eV (PbSb2O6 type).", "Measured: band gap 2.6 eV (powder, 295 K, diffuse reflectance).", "Measured: optical gap 1.93 eV (diffuse reflectance)."], "structure": {"cell": {"a": 5.606, "c": 5.781}, "sites": [["Ba", "1a", 0, 0, 0], ["Bi", "2d", "1/3", "2/3", 0.5], ["O", "6k", 0.3804, 0, 0.295]], "relaxed_in": "r²SCAN", "starting_structure": "a calculated one, made by putting other elements into a structure from the Materials Project or the Crystallography Open Database and relaxing it with the learned potential PET-OMat"}, "ground_state": {"method": "r²SCAN", "program": "dft", "energy_above_hull_meV_per_atom": 0, "band_gap_eV": 1.92, "band_gap_with_spin_orbit_eV": 1.95, "magnetic_order": "none"}, "notes_on_the_results": {"notes": ["The remaining notes are on the crystal's structure and ground state.", "Learned potentials relaxed some other structures of this formula and put them higher, and DFT didn't calculate them, so one may still be lower."]}, "run_times": {"this_property": ["HSE06 single point with band energies, 2 runs (9 atoms): 26 s (3×3×3 k-mesh, bands at 1 k-point) and 31 s (4×4×4 k-mesh, bands at 2 k-points) on 16 vCPUs.", "HSE06+SOC single point with band energies (9 atoms, 3×3×3 k-mesh, bands at 1 k-point): 33 s on 16 vCPUs (AMD EPYC).", "Together these used 24 vCPU-minutes."]}}